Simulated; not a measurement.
{"molecule": "SeMe(iPr)", "what": "The cross section and rate for the ionisation of isopropyl(methyl)selenium by electrons, with its polarisability, in the gas", "formula": "C4H10Se", "ligands": {"Me": "methyl", "iPr": "isopropyl"}, "about": "Each species is calculated as one molecule in vacuum, in its lowest form found. Molecules are chosen to fill series, and some have never been made.", "series": ["The ions of MMe(iPr), in the gas", "The ions of Se(iPr)X, in the gas", "The ions of SeMeX, in the gas", "The ions of SeMe₂₋ₙ(iPr)ₙ, in the gas"], "method": {"structure": "The lowest form found of the neutral, a singlet, from starts that the learned potential OrbMol-v2 proposed. It was relaxed in ωB97X-D3(BJ), in PySCF.", "cross_section": "The binary-encounter-Bethe (BEB) model of Kim and Rudd (Phys. Rev. A 50, 3954), a formula with no fitted constant, on the binding and kinetic energies of Hartree–Fock orbitals from PySCF 2.15.1. Those are in def2-TZVP. The level with the largest share (95%) of the orbital that ωB97X-D3(BJ)'s ion lacks is moved to ωB97M-V's vertical ionisation energy, as is any that lies above that, and the others keep Hartree–Fock's energies, which are often too deep. The rates depend strongly on those levels, so they're rougher than the peak. It's the total over all the ions that a collision gives, but leaves out excitation followed by autoionisation. Orbitals of like energies are listed together. Atoms beyond Ne have that basis uncontracted, and SBKJC core potentials, after Huo and Kim (Chem. Phys. Lett. 319, 576). Ionisation from those cores is left out.", "on_G₀W₀'s_levels": "The same sum, on ωB97X-D3(BJ)'s orbitals in that basis, with their binding energies from PySCF's G₀W₀ (density-fitted, by analytic continuation), and with no level moved. Each estimates a band of the photoelectron spectrum, without spin–orbit coupling, though beyond about 20 eV a real band often breaks up into satellites. Levels that DFT puts deeper than 40 eV only keep DFT's energies, and are marked so. A level's make-up is Löwdin's, in the free atoms' orbitals.", "dipole_and_polarisability": "ωB97M-V without its VV10 term, in PySCF, with all electrons in x2c-TZVPPall and diffuse functions. The polarisability is the electronic part alone, from the dipole in small static fields."}, "checks_against_measurements": ["On 13 measured peak cross sections of main-group molecules (etchants, CO2 and halides of Si, Ga, Ge and Sn), BEB on Hartree–Fock's levels is off by a mean of 1.54 Å² (20.6%), and it misses the limits that were set beforehand (20% in values, 50% in their differences, and 85% of those with the right sign). Its mean signed error is -9.8%, and its largest is 3.71 Å². Its differences between related molecules are 38% off, and 10 of the 11 that are clearly not zero have the right sign. On those 13, BEB on G₀W₀'s levels is off by 22.7%, and misses the limits too. On 7 more (alcohols, oxides of nitrogen and C2H2), which are too few to judge, the two are off by 12.5% and 20.6%, or 16.1% and 19.5% with a rough value for SiMe4.", "The rates, and the cross sections away from the peak, aren't checked.", "On 240 measured photoelectron bands up to 20 eV, of 50 small closed-shell molecules with no metal (matched in order), G₀W₀ is off by a mean of 0.24 eV (1.6%) and at most 1.0 eV, which passes the limit of 3% that was set beforehand. On 58 measured first bands of closed shells, many with heavy atoms, G₀W₀ is off by a mean of 0.15 eV (1.3%) and at most 0.5 eV, which passes the limit of 3% that was set beforehand. Radicals' aren't checked.", "On 16 measured polarisabilities (of hydrides, halides, three metallocenes and OsO4), ωB97M-V is off by a mean of 0.31 Å³ (3.6%), which passes the limit of 6% that was set beforehand, as do its trends. It had no case like this one, so this counts as unchecked."], "vertical_ionisation_energy_eV": {"ωB97M-V": 8.09, "PBE0-D3(BJ)": 8.0, "r²SCAN-D4": 7.99, "B2GP-PLYP-D3(BJ)": 8.07, "CCSD(T)": 8.18}, "Hartree–Fock_orbitals_[binding_eV,kinetic_eV,electrons]": [[8.5, 17.7, 2, "moved to the ionisation energy"], [10.8, 23.6, 2], [12.1, 28.0, 2], [13.4, 30.9, 4], [14.7, 26.8, 2], [15.1, 28.2, 2], [15.7, 25.8, 4], [16.4, 23.2, 2], [17.0, 25.2, 2], [20.7, 28.5, 2], [23.2, 26.8, 2], [25.5, 34.9, 2], [26.9, 28.2, 2], [29.5, 31.0, 2], [305.8, 436.0, 8]], "BEB_cross_section_Å²": {"10 eV": 0.599, "12 eV": 1.32, "15 eV": 2.85, "20 eV": 6.27, "30 eV": 11.1, "50 eV": 14.9, "70 eV": 15.5, "100 eV": 14.8, "200 eV": 11.4, "500 eV": 6.53, "1000 eV": 3.92}, "its_peak": {"eV": 68, "Å²": 15.5}, "BEB_rate_coefficient_for_Maxwellian_electrons_m³_per_s": {"kT = 2 eV": {"value": 7.3e-16, "with_the_methods'_highest_and_lowest_ionisation_energies": [7e-16, 7.7e-16]}, "kT = 3 eV": {"value": 4.5e-15, "with_the_methods'_highest_and_lowest_ionisation_energies": [4.4e-15, 4.7e-15]}, "kT = 5 eV": {"value": 2.5e-14, "with_the_methods'_highest_and_lowest_ionisation_energies": [2.4e-14, 2.5e-14]}, "kT = 10 eV": {"value": 1.2e-13, "with_the_methods'_highest_and_lowest_ionisation_energies": [1.1e-13, 1.2e-13]}}, "on_G₀W₀'s_levels": {"G₀W₀_levels_[binding_eV,kinetic_eV,electrons,make-up]": [[8.2, 18.3, 2, "91% Se 4p"], [10.5, 24.8, 2, "49% Se 4p, 30% C 2p"], [11.6, 29.3, 2, "54% C 2p, 29% Se 4p"], [12.6, 31.1, 4, "62% C 2p, 34% H 1s"], [14.0, 28.1, 4, "62% C 2p, 35% H 1s"], [14.7, 26.2, 4, "62% C 2p, 31% H 1s"], [15.4, 23.7, 2, "61% C 2p, 26% H 1s"], [15.8, 25.5, 2, "66% C 2p, 24% H 1s"], [18.6, 30.4, 2, "32% C 2p, 27% H 1s"], [20.5, 27.9, 2, "28% C 2s, 25% H 1s"], [22.5, 35.7, 2, "48% C 2s, 33% H 1s"], [23.5, 28.7, 2, "43% C 2s, 25% H 1s"], [25.4, 30.1, 2, "55% C 2s"], [279.8, 435.5, 8, "99% C 1s", "DFT's"]], "BEB_cross_section_Å²": {"10 eV": 0.543, "12 eV": 1.34, "15 eV": 3.21, "20 eV": 7.14, "30 eV": 12.5, "50 eV": 16.5, "70 eV": 17.0, "100 eV": 16.1, "200 eV": 12.4, "500 eV": 7.04, "1000 eV": 4.22}, "its_peak": {"eV": 66, "Å²": 17.0}, "BEB_rate_coefficient_for_Maxwellian_electrons_m³_per_s": {"kT = 2 eV": 7.5e-16, "kT = 3 eV": 4.9e-15, "kT = 5 eV": 2.7e-14, "kT = 10 eV": 1.3e-13}, "agreement": "Its first level, at 8.19 eV, is 1% above ωB97M-V's vertical ionisation energy. Its peak is 10% above that on Hartree–Fock's levels, and its rate at kT = 3 eV is 8% above theirs."}, "in_ωB97M-V": {"dipole_moment_D": 1.5, "mean_polarisability_Å³": 12.2}, "atoms_in_ωB97X-D3(BJ)_Å": "Se 0.000 0.000 0.000; C -1.678 -0.909 0.318; H -1.499 -1.871 0.816; H -2.270 -0.267 0.984; H -2.235 -1.063 -0.616; C 0.253 -1.755 -2.292; C 0.921 -1.430 -0.961; C 2.374 -0.995 -1.137; H 0.787 -2.578 -2.798; H 0.263 -0.876 -2.955; H -0.794 -2.070 -2.160; H 0.882 -2.309 -0.298; H 2.437 -0.078 -1.746; H 2.855 -0.796 -0.167; H 2.949 -1.781 -1.653", "run_times": ["ωB97X-D3(BJ) relaxations of a neutral species, with its vibrations, and its single points in four functionals and with spin–orbit coupling, and its ions at that structure, its Hartree–Fock orbitals and its dipole in small fields, in PySCF (15 atoms): 696 s on 4 vCPUs (AMD EPYC).", "ωB97X-D3(BJ) single points of a neutral and its cation, with the neutral's Hartree–Fock orbitals and G0W0 levels, in PySCF (15 atoms): 84 s on 4 vCPUs (Intel Xeon)."]}